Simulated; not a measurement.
{"formula": "RbNpV2O8", "space_group": "C2/m", "property": "magnetic ground state among collinear orders", "method": {"name": "r²SCAN+U (U = 1 eV on Np and 1 eV on V)", "program": "dft", "known_error": "Our tests don't give its error for the magnetic order of a compound of Np or Pu, and it can choose the wrong order, or give one to a crystal that really has none."}, "notes": ["The moments are spins alone, and a site's is that within a sphere whose radius is about 0.4 of its atom's shortest bond.", "A label such as O1 counts that element's sites, in the structure's order.", "The values with spin–orbit coupling rest on a further run, with no atom moved and the spins started along c. All the others leave it out. A small change in an actinide's spin doesn't show that the coupling matters little.", "The moments on neptunium are the spins alone, without the orbital moment, which opposes the spin and is usually as large or larger. The real moments on neptunium, and their order, may be quite different, or they may vanish."], "caution": "Some of these results are doubtful; see the notes after them.", "structure": {"cell": {"a": 9.335, "b": 5.87, "c": 8.239, "beta": 93.5}, "sites": [["Rb", "2a", 0, 0, 0], ["Np", "2c", 0, 0, 0.5], ["V", "4i", 0.3645, 0, 0.7205], ["O", "4i", 0.2099, 0, 0.5812], ["O", "4i", 0.3186, 0, 0.906], ["O", "8j", 0.038, 0.2558, 0.3149]], "relaxed_in": "r²SCAN+U (U = 1 eV on Np and 1 eV on V)", "starting_structure": "a calculated one from the Alexandria database"}, "values": {"magnetic_order": "ferromagnetic", "kind_of_order_is_decided_in_this_method": false, "net_moment_μB_per_formula_unit": 2.0, "magnetisation_T": 0.1, "site_moments_μB": {"Np": 1.76, "O1": -0.06}, "with_spin_orbit": {"sizes_of_spin_moments_μB": {"Np": 1.62}, "net_spin_moment_μB_per_formula_unit": 1.88}, "without_it_on_the_same_k_points": {"sizes_of_spin_moments_μB": {"Np": 1.76}, "net_spin_moment_μB_per_formula_unit": 2.0}, "list_of_orders": [{"order": "spins opposed in none of the Np–Np pairs at 5.51 Å and all at 8.24 Å", "energy_meV_per_magnetic_atom": 0.0}, {"order": "parallel spins", "energy_meV_per_magnetic_atom": 0}, {"order": "spins opposed in half of the Np–Np pairs at 5.51 Å and all at 8.24 Å", "energy_meV_per_magnetic_atom": 0.1}, {"order": "spins opposed in half of the Np–Np pairs at 5.51 Å and none at 8.24 Å", "energy_meV_per_magnetic_atom": 0.1}, {"order": "spins opposed in all of the Np–Np pairs at 5.51 Å and none at 8.24 Å", "energy_meV_per_magnetic_atom": 1.0}]}, "ground_state": {"method": "r²SCAN+U", "program": "dft", "energy_above_hull_meV_per_atom": 24}, "notes_on_the_results": {"notes": ["By their coarse meshes of k-points, the list's energies can be several meV off.", "The magnetic order is undecided, since the lowest states are too close to rank with confidence. One of them has opposed spins and no net moment, and the values are for another.", "This is the lowest state found from seven collinear starts. The list's distances and energies, per Np, are from rougher runs with fewer k-points, on the structure relaxed from parallel spins. With the full k-points, and relaxed only where that promised a gain, the best other state lies within 0.1 meV per Np of it. In the rougher runs, an opposed order at +0.1 meV per Np has a gap in r²SCAN+U that is 0.34 eV wider than parallel spins'. The list leaves out further states, from +1.0 up.", "The electrons with a U may settle in several states, and this is the lowest that a search found in this cell."]}}